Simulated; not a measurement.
{"formula": "Ca2UO5", "space_group": "P2_1/c", "property": "effective masses", "method": {"name": "r²SCAN without spin–orbit coupling or phonons, as the bare bands' conductivity masses, averaged over each edge's carriers at 300 K", "program": "The DFT code and BoltzTraP2 26.3.1"}, "notes": ["A carrier's mass is the harmonic mean over directions.", "The distance to the next band is the least at one k-point, among the states within 0.1 eV of the edge.", "A density-of-states mass gives the effective density of states at 300 K, and can lie under the conductivity mass where a band isn't parabolic.", "Values are capped at 50 mₑ. A heavier mass is only rough, and the interpolation's noise can make it far too light.", "In reality an actinide's 5f bands are much changed by spin–orbit coupling and by correlation, which are left out, so the figures for any edge that is made of them are only a rough guide.", "Coordinates of k are in the reciprocal axes of the conventional cell.", "The remaining notes are on the crystal's structure and ground state.", "Where empty 5f levels set the gap, that in r²SCAN can be far narrower than a hybrid functional's, and we haven't tested it against measurement.", "With spin–orbit coupling a gap in r²SCAN is usually too narrow, so it needn't be nearer the real one than the gap without."], "caution": "Some of these results are doubtful; see the notes after them.", "values": {"electron_mass_mₑ": 45, "electron_masses_by_direction_mₑ": {"along a": 17, "along b": "over 50", "normal to the ab plane": "over 50"}, "electron_density_of_states_mass_mₑ": 25, "effective_density_of_conduction_states_at_300_K_per_cm3": 3.2e+21, "conduction_bottom_at": "zone-boundary point k = (0, 0.5, 0.5)", "distance_to_the_next_conduction_band_eV": 0.0, "hole_mass_mₑ": 6.0, "hole_masses_by_direction_mₑ": {"along b": 2.8, "at 3° from a": 8.3, "at 3° from the normal to the ab plane": "over 50"}, "hole_density_of_states_mass_mₑ": 9.2, "effective_density_of_valence_states_at_300_K_per_cm3": 7e+20, "valence_top_at": "zone-boundary point k = (0.5, 0.5, −0.5)", "distance_to_the_next_valence_band_eV": 0.0}, "structure": {"cell": {"a": 7.895, "b": 5.453, "c": 11.4, "beta": 108.18}, "sites": [["Ca", "4e", 0.1531, 0.007, 0.3617], ["Ca", "4e", 0.3465, 0.5594, 0.182], ["U", "2a", 0, 0, 0], ["U", "2b", 0.5, 0, 0], ["O", "4e", 0.0531, 0.6715, 0.6733], ["O", "4e", 0.1174, 0.1929, 0.5706], ["O", "4e", 0.2497, 0.6836, 0.5032], ["O", "4e", 0.3788, 0.219, 0.8561], ["O", "4e", 0.4826, 0.7445, 0.8679]], "relaxed_in": "r²SCAN", "starting_structure": "a calculated one from the Materials Project"}, "ground_state": {"method": "r²SCAN", "program": "dft", "energy_above_hull_meV_per_atom": 26, "magnetic_order": "none"}, "notes_on_the_results": {"notes": ["Electrons, whose edge lies at the zone-boundary point k = (0, 0.5, 0.5): 16.9 mₑ along a, 140 along b and 3500 normal to the ab plane, with a harmonic mean of 45.1. Their density-of-states mass, with all bands and valleys, is 25.3 mₑ. Two bands meet at the edge.", "Holes, whose edge lies at the zone-boundary point k = (0.5, 0.5, −0.5): 2.79 mₑ along b, 8.29 at 3° from a and 53 at 3° from the normal to the ab plane, with a harmonic mean of 6.03. Their density-of-states mass, with all bands and valleys, is 9.24 mₑ. Two bands meet at the edge.", "With spin–orbit coupling the valence top is at Γ, so the holes' masses may differ from these."], "on_the_method": {"known_error": "We have no test on bands as narrow as its electrons' and holes', whose masses depend strongly on the functional, and whose real carriers often hop as small polarons."}}, "run_times": {"this_property": ["r²SCAN single point with band energies, 5 runs (32 atoms, 24 k-points): from 21 s (bands at 39 k-points) to 2.5 min (bands at 320 k-points) on 16 vCPUs, summing to 6.1 min.", "BoltzTraP2, band interpolation and Boltzmann transport (32 atoms, 12 bands, 307 irreducible k-points): 7 s on 4 vCPUs (AMD EPYC).", "Together these used 99 vCPU-minutes."]}}